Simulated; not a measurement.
{"material": "amorphous SiO₂/largely crystalline HfO₂ with an oxide layer of 75% V and 25% Mg", "family": "dipole layers between amorphous silica and largely crystalline hafnia", "design": {"dopant": "Mg", "codopant": "V", "share": 75}, "added_cations_1e14_per_cm2": {"Mg": 1.81, "V": 5.44}, "method": "Learned potentials made this structure. NEP89 quenched the two films, and PET-MAD relaxed them, and then, with every mass set to 25 u, melted the middle of the stack at 5000 K, held it at 3200 K for 4.5 ps, cooled it to 1400 K in 9 ps and then to 100 K, and relaxed it. r²SCAN at 500 eV (PAW, Γ point, dipole correction) then relaxed it for up to 12 steps, towards 0.12 eV/Å. Atoms tagged 0 stayed where the potentials put them, and those tagged 2 moved as one body. The undoped stacks' and crystalline oxides' values were calculated beforehand in the DFT code, with the same PAW files. A threshold shift is the vacuum step of a blank, which is the same stack with a layer of HfO₂, less this stack's.", "check_against_measurements": "This method missed its check: for six elements, differences between mean shifts were 0.32 V off, where 0.25 was allowed and predicting no change gives 0.44. That supports a large change's direction, and not its size. The other quantities are unchecked. No measured shift was compared for V.", "limits": "There is no silicon channel, gate metal or fixed charge, and the layer was put at the interface by hand. The potentials have no explicit long-range electrostatics. PET-MAD's energies favour large dipoles more than r²SCAN's do, so it probably exaggerates differences between layers. The slab's free faces can set its gap. The melt's height is fixed by an assumed volume for each oxide, which the added thickness mostly repeats.", "note": "This is one small glass. Its step scatters from glass to glass by 0.6 to 1.2 V, depending on the layer, so only the mean of many is a prediction. A state's shares are as the DFT code divides it among the atoms, and another division would give other shares.", "zero_of_the_shifts": "The blank only adds HfO₂ to HfO₂, which should shift nothing, yet its vacuum step lies 0.26 ± 0.05 V from that of the stack with no layer, for an unknown cause. So the zero of these shifts is unsure by about that much, and those from the blank were mostly more negative than the measured ones. This layer's mean shift is negative from the blank and positive from the stack with no layer, so the calculation doesn't show which way it moves a threshold.", "threshold_shift_of_all_cells_V": {"mean": -0.154, "standard_error": 0.07, "cells": 122, "mean_from_the_stack_with_no_layer": 0.121}, "r2SCAN": {"vacuum_step_hafnia_less_silica_eV": -2.286, "slab_gap_eV": 1.417, "highest_filled_state_shares": {"O": 0.95, "Si": 0.05, "Hf": 0.0, "V": 0.0, "Mg": 0.0}, "lowest_empty_state_shares": {"O": 0.24, "Si": 0.0, "Hf": 0.04, "V": 0.71, "Mg": 0.0}, "threshold_shift_V": 0.611, "largest_force_left_eV_per_angstrom": 0.326, "dopants": {"Mg": {"effective_coordination_number": 3.42, "oxygen_bond_angstrom": 1.987, "share_of_its_oxygens_on_Si": 0.75, "share_of_its_oxygens_on_Hf": 0.5}, "V": {"effective_coordination_number": 3.86, "oxygen_bond_angstrom": 1.716, "share_of_its_oxygens_on_Si": 0.36, "share_of_its_oxygens_on_Hf": 0.52}}, "Si_O_Si_bridges": 39, "oxygens_on_one_Si": 19, "O_O_bonds": 0}, "structure_from_the_learned_potentials": {"cell_angstrom": [10.5, 10.5, 30.0], "elements": "O O O Si O O O Si Si Si O O O O Si O O O O O O O O O O Si Si O O O Si Si O Si O O Si O O O Si Si Si O Si O O Si O O O O O O O O Si O Si O O Si Si O Si O Si Si O Si O O O Hf O O Hf O O Hf O O O Hf O O Hf Hf Hf O O Hf Hf O O O Hf Hf O O O O O O O Hf O Hf Hf Hf O O O O O O O Hf O O Hf O O Hf O Hf O O O Hf Hf O Hf O O O O O O O O Hf Hf O V O V O O O V O V O V O Mg V Mg O O O O O O O O O O", "tags": "1001110110101101100000101001101011100010000010100111001000101100001101112212211111121222211122112122221221111212122211112211211111112121122221211111111111111111111111111", "positions_angstrom": [[7.187, 0.154, 12.001], [8.244, 7.063, 5.367], [1.873, 1.411, 7.186], [0.028, 4.945, 12.237], [6.635, 8.792, 16.0], [2.913, 5.94, 9.982], [1.326, 9.439, 7.455], [7.955, 6.36, 11.254], [10.165, 2.691, 9.977], [7.905, 9.722, 8.662], [6.616, 2.806, 11.49], [9.821, 8.393, 6.645], [7.43, 7.886, 11.56], [7.014, 6.027, 16.858], [4.308, 3.884, 6.575], [5.053, 9.148, 11.64], [5.313, 4.901, 10.51], [9.495, 9.501, 8.992], [7.973, 9.884, 5.451], [5.726, 4.216, 5.852], [7.394, 2.097, 5.719], [3.8, 10.243, 7.68], [1.212, 1.851, 10.098], [7.485, 3.846, 7.768], [7.657, 5.995, 9.693], [7.238, 3.66, 6.155], [0.405, 1.994, 6.935], [9.708, 4.48, 13.633], [9.503, 6.117, 11.648], [1.698, 5.361, 7.922], [1.504, 6.083, 19.622], [2.68, 9.256, 8.303], [3.144, 3.586, 10.707], [2.425, 9.422, 16.055], [8.978, 1.726, 10.749], [7.784, 0.582, 7.781], [1.443, 4.853, 6.391], [3.001, 4.612, 5.881], [3.318, 1.093, 11.559], [8.394, 4.509, 5.377], [8.338, 4.94, 8.626], [3.43, 1.327, 7.575], [1.965, 6.646, 8.861], [0.536, 7.417, 8.918], [6.64, 9.293, 11.312], [4.382, 4.26, 8.179], [9.328, 4.085, 9.536], [0.031, 8.687, 8.047], [7.431, 8.528, 7.623], [3.976, 9.781, 16.303], [1.903, 0.141, 15.078], [3.748, 2.172, 15.61], [0.649, 3.451, 6.298], [0.347, 5.81, 5.588], [6.783, 9.683, 9.765], [4.195, 2.248, 6.488], [9.213, 5.822, 5.903], [9.158, 5.789, 7.53], [5.888, 4.229, 11.884], [9.852, 1.128, 6.055], [1.458, 5.471, 12.679], [2.766, 2.033, 10.327], [8.248, 0.815, 6.227], [3.086, 7.684, 8.242], [8.273, 8.459, 6.208], [10.147, 2.132, 8.33], [8.014, 8.485, 15.212], [3.939, 4.68, 9.711], [3.798, 1.894, 9.048], [7.751, 1.678, 11.787], [2.56, 9.536, 9.914], [7.123, 5.307, 12.298], [9.27, 1.16, 22.358], [5.347, 9.997, 23.058], [10.033, 8.434, 18.992], [4.073, 2.854, 24.256], [5.546, 6.317, 22.746], [3.728, 2.849, 18.73], [9.643, 7.897, 21.836], [10.366, 3.748, 15.348], [5.479, 0.41, 18.785], [8.134, 2.017, 19.371], [1.416, 9.373, 17.316], [2.966, 7.88, 24.002], [8.414, 9.822, 21.014], [1.178, 4.53, 22.563], [5.44, 2.784, 22.716], [7.9, 1.117, 23.894], [0.509, 6.526, 22.546], [1.687, 2.97, 14.129], [0.561, 5.629, 15.741], [7.788, 2.88, 17.412], [2.726, 4.533, 23.865], [3.527, 9.835, 24.451], [9.016, 4.012, 22.01], [7.269, 7.113, 21.69], [0.108, 2.728, 22.823], [4.491, 8.109, 20.306], [6.146, 8.266, 23.547], [6.995, 6.105, 24.243], [3.932, 4.437, 22.22], [6.461, 4.503, 22.339], [7.218, 4.197, 18.95], [8.86, 9.638, 23.856], [1.272, 8.475, 23.093], [3.946, 1.072, 19.916], [3.242, 9.773, 20.524], [1.71, 9.259, 19.307], [9.128, 4.236, 19.956], [8.121, 7.739, 23.417], [8.116, 7.142, 14.447], [9.269, 2.787, 24.375], [5.758, 9.554, 21.004], [1.595, 2.863, 24.428], [1.697, 6.288, 24.307], [1.25, 0.871, 22.887], [9.954, 0.641, 17.84], [8.192, 7.992, 20.141], [2.461, 4.82, 19.73], [0.52, 10.275, 20.462], [10.358, 9.967, 22.294], [4.0, 7.907, 22.344], [10.083, 1.652, 15.132], [0.594, 2.021, 18.712], [6.284, 0.174, 24.633], [4.328, 4.379, 20.134], [5.01, 6.193, 20.697], [2.248, 0.862, 18.854], [1.454, 6.554, 18.047], [5.454, 9.272, 17.49], [4.188, 3.664, 17.009], [5.987, 3.187, 16.748], [8.032, 4.431, 23.741], [6.304, 7.702, 18.976], [6.563, 1.056, 22.329], [9.212, 8.652, 16.389], [1.414, 2.687, 16.738], [6.794, 2.87, 24.224], [9.425, 6.163, 23.753], [3.95, 1.058, 22.38], [4.151, 6.145, 24.265], [7.147, 0.585, 20.256], [2.826, 1.253, 24.026], [5.247, 2.548, 20.654], [1.904, 6.391, 16.354], [8.469, 9.835, 14.325], [3.4, 9.812, 11.457], [8.465, 3.945, 15.8], [7.672, 1.18, 16.17], [2.062, 7.411, 20.396], [9.382, 9.52, 17.843], [2.295, 7.865, 15.488], [2.14, 1.871, 15.335], [8.103, 1.994, 13.393], [6.678, 5.906, 18.393], [0.122, 5.728, 20.4], [2.871, 4.21, 12.717], [8.565, 1.012, 14.741], [7.968, 5.28, 14.236], [0.183, 3.593, 11.374], [8.382, 6.156, 19.295], [4.966, 5.191, 18.31], [3.868, 8.37, 18.438], [4.792, 4.156, 13.024], [2.543, 9.199, 12.621], [0.215, 2.805, 20.473], [7.794, 9.665, 18.544], [3.151, 5.276, 16.189], [9.825, 3.587, 18.07]]}, "structure_after_r2SCAN": {"cell_angstrom": [10.5, 10.5, 30.0], "elements": "O O O Si O O O Si Si Si O O O O Si O O O O O O O O O O Si Si O O O Si Si O Si O O Si O O O Si Si Si O Si O O Si O O O O O O O O Si O Si O O Si Si O Si O Si Si O Si O O O Hf O O Hf O O Hf O O O Hf O O Hf Hf Hf O O Hf Hf O O O Hf Hf O O O O O O O Hf O Hf Hf Hf O O O O O O O Hf O O Hf O O Hf O Hf O O O Hf Hf O Hf O O O O O O O O Hf Hf O V O V O O O V O V O V O Mg V Mg O O O O O O O O O O", "tags": "1001110110101101100000101001101011100010000010100111001000101100001101112212211111121222211122112122221221111212122211112211211111112121122221211111111111111111111111111", "positions_angstrom": [[7.283, 0.26, 12.025], [8.244, 7.063, 5.367], [1.873, 1.411, 7.186], [0.066, 5.014, 12.041], [7.412, 8.999, 16.08], [2.918, 5.925, 9.996], [1.326, 9.439, 7.455], [8.091, 6.507, 11.19], [10.228, 2.716, 9.936], [7.905, 9.722, 8.662], [6.79, 2.94, 11.53], [9.821, 8.393, 6.645], [7.579, 8.024, 11.54], [7.981, 6.37, 16.988], [4.308, 3.884, 6.575], [5.144, 9.214, 11.698], [5.396, 4.965, 10.495], [9.495, 9.501, 8.992], [7.973, 9.884, 5.451], [5.726, 4.216, 5.852], [7.394, 2.097, 5.719], [3.8, 10.243, 7.68], [1.262, 1.847, 10.102], [7.485, 3.846, 7.768], [7.722, 6.08, 9.665], [7.238, 3.66, 6.155], [0.405, 1.994, 6.935], [9.663, 4.45, 13.307], [9.689, 6.286, 11.484], [1.698, 5.361, 7.922], [2.348, 6.505, 19.632], [2.68, 9.256, 8.303], [3.276, 3.588, 10.733], [3.245, 9.661, 16.059], [9.164, 1.815, 10.903], [7.784, 0.582, 7.781], [1.443, 4.853, 6.391], [3.001, 4.612, 5.881], [3.386, 1.093, 11.546], [8.394, 4.509, 5.377], [8.338, 4.94, 8.626], [3.43, 1.327, 7.575], [1.965, 6.646, 8.861], [0.536, 7.417, 8.918], [6.72, 9.404, 11.338], [4.382, 4.26, 8.179], [9.226, 4.04, 9.579], [0.031, 8.687, 8.047], [7.431, 8.528, 7.623], [4.816, 9.996, 16.223], [2.657, 0.384, 15.141], [4.407, 2.494, 15.936], [0.649, 3.451, 6.298], [0.347, 5.81, 5.588], [6.8, 9.76, 9.781], [4.195, 2.248, 6.488], [9.213, 5.822, 5.903], [9.158, 5.789, 7.53], [6.09, 4.386, 11.872], [9.852, 1.128, 6.055], [1.422, 5.244, 12.947], [2.812, 2.049, 10.339], [8.248, 0.815, 6.227], [3.086, 7.684, 8.242], [8.273, 8.459, 6.208], [10.147, 2.132, 8.33], [8.74, 8.658, 15.226], [4.012, 4.704, 9.709], [3.798, 1.894, 9.048], [7.88, 1.78, 11.868], [2.617, 9.518, 9.931], [7.305, 5.484, 12.263], [10.073, 1.597, 22.432], [6.149, 10.434, 23.133], [10.87, 8.797, 19.07], [4.876, 3.291, 24.33], [6.348, 6.754, 22.82], [4.66, 3.29, 18.728], [10.474, 8.355, 21.892], [11.143, 4.064, 14.656], [6.266, 0.803, 18.805], [9.186, 2.112, 19.297], [2.341, 9.646, 17.391], [3.769, 8.317, 24.076], [9.143, 10.239, 21.132], [1.981, 4.967, 22.637], [6.242, 3.221, 22.79], [8.703, 1.554, 23.968], [1.311, 6.963, 22.62], [2.483, 3.14, 14.089], [1.42, 5.755, 15.617], [8.766, 3.321, 17.393], [3.529, 4.97, 23.939], [4.33, 10.272, 24.525], [9.813, 4.478, 22.111], [8.09, 7.545, 21.775], [0.91, 3.165, 22.897], [5.276, 8.531, 20.357], [6.948, 8.703, 23.622], [7.797, 6.542, 24.317], [4.735, 4.874, 22.294], [7.263, 4.94, 22.413], [8.139, 4.505, 19.058], [9.663, 10.075, 23.93], [2.074, 8.912, 23.167], [4.723, 1.527, 19.894], [4.015, 10.231, 20.537], [2.466, 9.75, 19.343], [10.011, 4.744, 20.075], [8.924, 8.176, 23.491], [8.727, 7.331, 14.401], [10.072, 3.224, 24.45], [6.538, 9.975, 21.055], [2.398, 3.3, 24.502], [2.499, 6.726, 24.381], [2.053, 1.308, 22.962], [10.792, 0.734, 17.666], [9.02, 8.429, 20.224], [3.329, 5.267, 19.809], [1.164, 10.871, 20.437], [11.16, 10.404, 22.368], [4.802, 8.344, 22.418], [10.657, 1.975, 14.575], [1.023, 2.143, 19.108], [7.086, 0.611, 24.708], [5.172, 4.803, 20.189], [5.813, 6.622, 20.776], [2.936, 1.374, 18.944], [2.151, 6.773, 18.027], [6.246, 9.632, 17.51], [5.146, 4.056, 16.995], [6.973, 3.73, 16.62], [8.835, 4.868, 23.815], [7.107, 8.046, 19.029], [7.366, 1.493, 22.403], [9.97, 8.737, 16.375], [1.791, 2.747, 16.58], [7.596, 3.307, 24.298], [10.227, 6.6, 23.827], [4.752, 1.495, 22.454], [4.954, 6.582, 24.339], [7.923, 0.984, 20.292], [3.628, 1.69, 24.101], [6.068, 2.938, 20.718], [2.639, 6.598, 16.345], [9.127, 10.038, 14.36], [3.472, 9.824, 11.459], [9.543, 4.298, 15.876], [8.561, 1.55, 16.266], [2.914, 7.877, 20.322], [10.141, 9.712, 17.792], [3.01, 8.105, 15.525], [2.834, 2.122, 15.44], [8.213, 2.077, 13.477], [7.563, 6.272, 18.503], [1.0, 6.202, 20.498], [3.16, 4.315, 12.633], [9.15, 1.251, 14.686], [8.335, 5.478, 14.326], [0.463, 3.825, 11.069], [9.202, 6.572, 19.441], [5.882, 5.587, 18.389], [4.697, 8.808, 18.492], [5.032, 4.383, 13.046], [2.615, 9.252, 12.641], [1.028, 3.213, 20.749], [8.602, 9.955, 18.594], [3.997, 5.6, 16.266], [10.678, 3.897, 18.383]]}, "run_times": ["melt and quench of 2 cells with the learned potential PET-MAD, 64 runs (169 atoms): 4,422 to 5,879 s each on 4 vCPUs (AMD EPYC).", "r²SCAN relaxation, 128 runs (169 atoms): 109 to 1,428 s each on 16 vCPUs (AMD EPYC, Intel Xeon).", "HSE06 single point, 4 runs (169 atoms): 686 to 1,022 s each on 16 vCPUs (AMD EPYC)."]}